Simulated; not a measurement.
{"step": "Al(CH3CH(CH2)CH3)I* → Al(CH3CH(CH2)CH3)* + I*", "abbreviations": {"CH3CH(CH2)CH3": "isobutyl, C4H9"}, "face": "γ-TiAl(110)", "about": "Part of a network of reactions for the thermal atomic layer deposition of TiAl on itself. The slab was cut from the crystal at rev-vdW-DF2's lattice (a = 2.808, c = 4.064 Å), and is 8.4 Å thick, with its lowest 57% of atoms held and Al outermost. Its indices are those of the usual four-atom cell, whose a is √2 times that one. In rev-vdW-DF2 it had the lowest surface energy, by only 1 to 3%, of 8 endings of 5 low-index faces that aren't polar, each in its smallest cell, at chemical potentials midway between those of the film's equilibria with its two neighbouring solids. In rev-vdW-DF2's tests of this slab with Cl, CO and an adatom, a finer k-mesh than the energies' moved an energy of adsorption by up to 0.02 eV (1.3%), a wider cell (where the site was the same) by 0.02 eV (1.4%), and more held layers by 0.09 eV (6.0%), where the percentages are of those energies' mean size. The film is taken to be this form of the crystal, though it may grow in another, or be amorphous. The clean slab has no moment in rev-vdW-DF2, but r²SCAN+rVV10 has a magnetic state that is 5 meV an atom lower, which isn't used.", "method": "Plane-wave PAW DFT in our DFT code. rev-vdW-DF2 made the structures and vibrations, from starts that learned potentials proposed, and r²SCAN+rVV10, optB88-vdW and RPBE are single points on those structures. optB88-vdW is close kin to rev-vdW-DF2, so their agreement shows little, and RPBE has no dispersion, so it binds large fragments too weakly. A star marks what is adsorbed. Each fragment is alone in its cell on a clean face, where a film that grows is crowded and rough. Energies are electronic, with no zero-point energy unless they say so. The slab is Al48Ti36, with its lowest 48 atoms held, in a cell of 1.37 nm² by 27.5 Å, with a dipole correction. Its k-mesh is 2×2 shifted for structures and 3×3 for energies, which are extrapolated from a Gaussian smearing of 0.2 eV. Each energy had a search for lower electronic states. rev-vdW-DF2's also tested for a magnet, and the other methods have spin only where it found one. Wavenumbers are with the slab held still, so by the reduced mass the stretch of a bond to one of its atoms is too low, by up to about half where that atom is much the lighter. Reactants and products are each at their lowest found, and apart, from runs that aren't among those timed here. Atoms count as bonded within 1.22 times the sum of their covalent radii plus 0.1 Å, and hollows of different stacking aren't told apart.", "search": "The learned potential PET-MAD began 18 scans and 40 guesses with the bonds half made, and refined the lowest, which it also tried at 24 other places. Another learned potential climbed from 32 copies of the lowest tops. DFT tried 4 of the lowest paths, and a lower one may exist. Moves between sites and conformers are taken to be faster than the step. One calculator jumped between all these structures, which is the likely cause of any warning on its trajectory's energy.", "known_errors": ["Against 15 barriers of small molecules on Ru, Rh, Ir and NiAl, derived from measurements (three are those of functionals that match molecular beams, one of them RPBE), the mean absolute error was 0.41 eV (46% of the mean size) in rev-vdW-DF2, 0.50 (55%) in r²SCAN+rVV10, 0.35 (39%) in optB88-vdW and 0.16 (18%) in RPBE. On average rev-vdW-DF2 put the 7 from the gas 0.56 eV (77%) too low, the 5 splittings on the surface 0.29 eV (31%) too low and the 3 recombinations 0.28 eV (22%) too high. In rev-vdW-DF2, 29 differences between them of over 0.2 eV (0.87 on average) were 58% off, and 86% had the right sign. So rev-vdW-DF2 missed our pass mark (0.2 eV and 25%, with differences under 50% off and 85% right in sign). RPBE met it. Trends between faces are barely tested. No measured case had a halogen, a precursor or a large ligand, or was on Mo or a silicide.", "In all 26 whole reactions that were checked against tabulated enthalpies (of metal halides, carbonyls and RuO₄), all four methods put the way from the gaseous precursor to the film too far uphill, by a mean 1.6 to 1.9 eV a molecule (47% to 57% of the mean size). Their spread doesn't show this error, and how it's shared among the steps is unknown.", "A random 162 steps were searched again on PET-MAD alone, about three times as hard and from another seed. In rev-vdW-DF2 its top was over 0.1 eV lower (about 14% of a typical barrier) in 24, and that much higher in 11. Only 10 of the lower ones were converged saddles that lead to the products, and those were at most 0.5 eV lower.", "As a test of the program alone, VASP made r²SCAN+rVV10 single points on the same structures for 1099 steps of smaller fragments without spin. Its barriers differed from our DFT code's by a mean 0.004 eV (0.6% of their mean size), and by at most 0.03."], "outcome": "The top is a saddle that was converged on DFT's forces, with a negative curvature along its mode. DFT relaxations from its two sides gave the structures before and after it. Those could stop at 0.05 eV/Å, so either may be a shelf and no true minimum.", "top_above_the_reactants_eV": {"rev-vdW-DF2": 0.04, "r²SCAN+rVV10": 0.05, "optB88-vdW": 0.04, "RPBE": -0.02, "range": "0.07 eV, of values near zero (0.01 eV without RPBE)"}, "reaction_energy_eV": {"rev-vdW-DF2": 0.02, "r²SCAN+rVV10": 0.01, "optB88-vdW": 0.02, "RPBE": -0.08, "range": "0.10 eV, of values near zero (0.01 eV without RPBE)", "signs": "too near zero to tell"}, "rates": {"about": "By transition-state theory, at kT/h over the highest in free energy of the top and the two sides, with no tunnelling, diffusion or count of equivalent paths. Where two fragments meet, a constant is per site, and is to be multiplied by both coverages. The adsorbate's atoms vibrate harmonically on a rigid slab, with imaginary modes and those under 50 cm⁻¹ raised to that, which understates the entropy of what is loosely bound.", "°C": [200, 300, 400], "forward": {"rev-vdW-DF2_zero_point_change_to_the_top_eV": 0.0, "rev-vdW-DF2_prefactor_over_the_top_at_300_°C_per_s": "2.0e+12", "log10_rate_constant_per_s": {"rev-vdW-DF2": [11.9, 12.0, 12.1], "r²SCAN+rVV10": [11.8, 11.9, 12.0], "optB88-vdW": [11.9, 12.0, 12.0], "RPBE": [12.6, 12.5, 12.5], "range": [0.8, 0.6, 0.5], "range_without_RPBE": [0.1, 0.1, 0.1]}}, "backward": {"rev-vdW-DF2_zero_point_change_to_the_top_eV": -0.01, "rev-vdW-DF2_prefactor_over_the_top_at_300_°C_per_s": "1.2e+12", "log10_rate_constant_per_s": {"rev-vdW-DF2": [11.9, 12.0, 12.0], "r²SCAN+rVV10": [11.7, 11.8, 11.8], "optB88-vdW": [12.0, 12.0, 12.0], "RPBE": [11.5, 11.6, 11.7], "range": [0.5, 0.4, 0.3], "range_without_RPBE": [0.3, 0.2, 0.2]}}}, "in_rev-vdW-DF2": {"apart": {"Al(CH3CH(CH2)CH3)I*": "Al to 4 Al and 1 Ti; I to 1 Al", "Al(CH3CH(CH2)CH3)*": "Al to 4 Al and 1 Ti", "I*": "I to 2 Al"}, "along_the_path": {"before": {"eV_against_the_top_on_the_structures_mesh": -0.02, "parting_Al1–I15_Å": 2.9, "bonded": "Al to 4 Al and 1 Ti; I to 1 Al"}, "top": {"eV_against_the_top_on_the_structures_mesh": 0.0, "parting_Al1–I15_Å": 3.24, "bonded": "Al to 4 Al and 1 Ti; I to 1 Al"}, "after": {"eV_against_the_top_on_the_structures_mesh": -0.06, "parting_Al1–I15_Å": 3.91, "bonded": "Al to 4 Al and 1 Ti; I to 2 Al"}}, "at_the_top": {"bonds_to_the_slab_Å": {"Al1–Ti(s)": [2.61], "Al1–Al(s)": [2.82, 2.86, 2.87, 2.91], "I15–Al(s)": [2.73]}, "own_bonds_Å": {"Al1–C2": 1.99, "C2–C5": 1.54, "C5–C7": 1.53, "C5–C11": 1.53, "Al1–I15": 3.24}, "bader_charge_e": -0.69, "bader_charges_e": {"Al1": 0.71, "C2": -0.67, "C5": 0.08, "C7": 0.02, "C11": 0.03, "I15": -0.69}, "work_function_eV": {"clean": 4.29, "with_it": 4.41}, "d_band_centre_of_the_bonded_atoms_when_clean_eV": 1.13, "largest_move_of_a_slab_atom_Å": 0.18, "wavenumbers_cm-1": "21i 22 31 39 70 79 97 105 144 183 220 232 265 345 372 417 616 658 799 891 928 938 988 1040 1136 1148 1181 1288 1300 1346 1364 1385 1418 1433 1445 1448 2788 2892 2902 2931 2961 2963 2992 3001 3002", "structure_Å": "Al1 0.00 0.00 1.30; C2 0.46 0.77 3.08; H3 0.18 1.84 2.99; H4 -0.17 0.33 3.87; C5 1.94 0.64 3.47; H6 2.57 1.00 2.62; C7 2.33 -0.81 3.74; H8 1.74 -1.21 4.59; H9 3.39 -0.91 3.99; H10 2.12 -1.46 2.87; C11 2.28 1.54 4.67; H12 2.06 2.59 4.45; H13 1.69 1.24 5.55; H14 3.35 1.46 4.93; I15 -1.83 -2.27 2.70; Ti(s) 0.01 -0.09 -1.31; Al(s) -2.14 -1.48 0.11; Al(s) 2.14 -1.48 -0.01; Al(s) -2.12 1.32 -0.01; Al(s) 2.17 1.31 -0.04"}}, "run_times": ["a search for a fragment's poses with the learned potential PET-MAD (99 atoms): 1,223 s on 16 vCPUs (Intel Xeon).", "a search for a step's saddles with the learned potential PET-MAD (99 atoms): 1,229 s on 16 vCPUs (AMD EPYC).", "rev-vdW-DF2 search for a saddle and its ends in our DFT code, with the learned potential PET-MAD choosing the steps, 2 runs (99 atoms): 220 to 746 s each on 16 vCPUs (AMD EPYC, Intel Xeon).", "rev-vdW-DF2 relaxation of a slab in our DFT code (84 atoms): 24 s on 16 vCPUs (AMD EPYC).", "rev-vdW-DF2 single point on a slab in our DFT code, with a search for lower electronic states, 3 runs (84 to 99 atoms): 22 to 485 s each on 16 vCPUs (AMD EPYC, Intel Xeon).", "r²SCAN+rVV10 single point on a slab in our DFT code, with a search for lower electronic states, 2 runs (84 to 99 atoms): 122 to 214 s each on 16 vCPUs (AMD EPYC, Intel Xeon).", "optB88-vdW single point on a slab in our DFT code, with a search for lower electronic states, 2 runs (84 to 99 atoms): 37 to 60 s each on 16 vCPUs (AMD EPYC).", "RPBE single point on a slab in our DFT code, with a search for lower electronic states, 2 runs (84 to 99 atoms): 27 to 51 s each on 16 vCPUs (AMD EPYC).", "searches for saddles and their ends with a learned potential, and not DFT (99 atoms): 27 s on one shared H100.", "rev-vdW-DF2 force constants of an adsorbate by finite differences in our DFT code, 3 runs (99 atoms): 705 to 1,599 s each on 16 vCPUs (Intel Xeon)."]}